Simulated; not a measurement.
{"formula": "Ga2TeS2", "space_group": "I4_1md", "property": "Seebeck coefficient against doping and temperature", "of": {"carriers": "electrons"}, "method": {"name": "Boltzmann equation at a constant relaxation time, on r²SCAN's bands with spin–orbit coupling and without rVV10", "program": "The DFT code and BoltzTraP2 26.3.1"}, "notes": ["BoltzTraP2 interpolated the bands from 174 k-points that symmetry leaves distinct, and misses further points near the edges by about 1 meV.", "Each mass is that of one parabolic band with as many electrons and the same conductivity or Seebeck coefficient.", "The values without an axis are for grains of all orientations side by side.", "While one sign of carrier conducts, the coefficient depends on how the relaxation time changes with energy, and not on its length. The second set of values has scattering in proportion to the density of states, which in doped crystals missed measurements by more, nearly always falling short, and sometimes had the wrong sign.", "Doping only moves the Fermi level in the static crystal's bands, which is crude at 10²¹ per cm³. Phonon drag and polarons are left out, and whether the crystal can be so doped or so heated isn't calculated.", "The remaining notes are on the crystal's structure and ground state.", "The gap in r²SCAN+rVV10 is typically 20 to 30% too narrow, by our tests.", "With spin–orbit coupling a gap in r²SCAN+rVV10 is usually too narrow, so it needn't be nearer the real one than the gap without."], "caution": "Some of these results are doubtful; see the notes after them.", "values": {"net_doping_per_cm3": [1e+18, 1e+19, 1e+20, 1e+21], "seebeck_coefficient_microvolt_per_K": {"300 K": [-514, -319, -149, -49], "600 K": [-625, -427, -239, -85], "900 K": [-683, -485, -290, -114]}, "seebeck_coefficient_with_scattering_by_density_of_states_microvolt_per_K": {"300 K": [-446, -252, -85, -12], "600 K": [-544, -347, -161, -27], "900 K": [-605, -407, -214, -50]}, "seebeck_coefficient_by_axis_microvolt_per_K": {"a": {"300 K": [-512, -316, -145, -49], "600 K": [-622, -424, -236, -87], "900 K": [-682, -484, -290, -116]}, "c": {"300 K": [-519, -324, -155, -48], "600 K": [-631, -433, -244, -83], "900 K": [-685, -486, -291, -110]}}, "conductivity_over_relaxation_time_1e18_per_ohm_m_s": {"300 K": [0.063, 0.63, 6.0, 46], "600 K": [0.055, 0.55, 5.3, 41], "900 K": [0.046, 0.45, 4.4, 35]}, "conductivity_over_relaxation_time_by_axis_1e18_per_ohm_m_s": {"a": {"300 K": [0.064, 0.63, 6.0, 44], "600 K": [0.054, 0.54, 5.2, 39], "900 K": [0.044, 0.44, 4.3, 33]}, "c": {"300 K": [0.062, 0.62, 6.0, 51], "600 K": [0.057, 0.57, 5.6, 45], "900 K": [0.048, 0.48, 4.7, 37]}}, "fermi_level_above_the_conduction_band_bottom_eV": {"300 K": [-0.09, -0.03, 0.06, 0.23], "600 K": [-0.24, -0.12, 0.01, 0.21], "900 K": [-0.42, -0.25, -0.06, 0.17]}, "conductivity_mass_in_electron_masses": {"300 K": [0.45, 0.45, 0.47, 0.61], "600 K": [0.51, 0.51, 0.53, 0.69], "900 K": [0.62, 0.62, 0.64, 0.82]}, "seebeck_mass_in_electron_masses": {"300 K": [1.2, 1.2, 1.3, 1.6], "600 K": [1.4, 1.4, 1.4, 1.5], "900 K": [1.4, 1.4, 1.5, 1.4]}, "highest_power_factor_over_relaxation_time_1e10_W_per_m_K2_s": {"300 K": 15, "600 K": 38, "900 K": 53}, "doping_at_that_power_factor_per_cm3": {"300 K": 3e+20, "600 K": 4e+20, "900 K": 5e+20}, "seebeck_coefficient_at_that_power_factor_microvolt_per_K": {"300 K": -92, "600 K": -144, "900 K": -170}, "with_a_coefficient_of_at_least_100_microvolt_per_K": {"highest_power_factor_over_relaxation_time_1e10_W_per_m_K2_s": {"300 K": 14}, "doping_at_that_power_factor_per_cm3": {"300 K": 3e+20}, "seebeck_coefficient_at_that_power_factor_microvolt_per_K": {"300 K": -101}}, "gap_of_these_bands_eV": 2.35}, "structure": {"cell": {"a": 7.079, "c": 10.117}, "sites": [["Ga", "8b", 0, 0.2222, 0], ["Te", "4a", 0, 0, 0.5883], ["S", "8b", 0, 0.2579, 0.2248]], "relaxed_in": "r²SCAN+rVV10", "starting_structure": "a calculated one from the Materials Project"}, "ground_state": {"method": "r²SCAN+rVV10", "program": "dft", "energy_above_hull_meV_per_atom": 0, "magnetic_order": "none"}, "notes_on_the_results": {"notes": ["The bands have a gap of 2.35 eV, against a gap of 2.46 eV without spin–orbit coupling.", "Within 0.3 eV of their bottom, the conduction bands have minima at the zone-boundary point k = (0.5, 0, 0.5) (4 valleys), at Γ (one valley, 0.06 eV higher) and at Γ (one valley, 0.13 eV higher). Here k is in the reciprocal axes of the conventional cell. Valleys with a barrier of under 15 meV between them count as one.", "The highest power factor is sought among the dopings of 10¹⁷ to 10²¹ per cm³ that give the coefficient the carriers' own sign, and leave the Fermi level within 0.5 eV of the gap. At 300 K its coefficient is under 100 μV/K in size, so the carriers' own conduction of heat would leave a poor thermoelectric."], "on_the_method": {"known_error": "In our only tests with gaps over 1 eV in r²SCAN, on three oxides and TiCoSb, whose gaps reach 2.2 eV, it fell short of all 14 measured coefficients, typically by a third."}}, "run_times": {"this_property": ["r²SCAN single point, 2 runs (10 atoms): 7 s (75 k-points) and 13 s (144 k-points) on 4 vCPUs.", "r²SCAN single point with band energies, 2 runs (10 atoms, 75 k-points): 14 s (bands at 42 k-points) and 16 s (bands at 43 k-points) on 4 vCPUs.", "r²SCAN+SOC single point with band energies, 3 runs (10 atoms, 75 k-points): from 19 s (bands at 22 k-points) to 75 s (bands at 84 k-points) on 16 vCPUs (AMD EPYC), summing to 2.4 min.", "BoltzTraP2, band interpolation and Boltzmann transport (10 atoms, 14 bands, 174 irreducible k-points): 8 s on 4 vCPUs (Intel Xeon).", "BoltzTraP2, band interpolation and search for valleys (10 atoms, 14 bands, 174 irreducible k-points): 3 s on 4 vCPUs (Intel Xeon).", "Together these used 43 vCPU-minutes."]}}